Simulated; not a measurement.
{"formula": "C5H5CuIN3O", "space_group": "C2/c", "property": "electric field gradients and quadrupole couplings", "method": {"name": "r²SCAN+rVV10", "program": "dft", "known_error": "In our tests on 74 crystals, 83 quadrupole couplings of various elements lay typically 10% from the measured ones, and within 25% four times in five, though small ones can be far off."}, "notes": ["The gradients are for atoms at rest. Vzz is the tensor's principal value of largest size. A coupling is the size of eQVzz/h, for the isotope's tabulated quadrupole moment Q (Stone, IAEA, INDC(NDS)-0833, 2021). A site's number counts its element's sites in the structure's order.", "Spin–orbit coupling is left out, which can move the gradients at and beside I. In our tests it moved some heavy elements' by next to nothing, and Bi's in Bi₂Se₃ by over half.", "Our tests had no ²H, and no ¹⁴N in a molecule. Where water or a CH₃, NH₃ or NH₄ group turns, a measured coupling is an average, and can be far smaller.", "The remaining notes are on the crystal's structure and ground state.", "r²SCAN binds monovalent Cu in halides too weakly against divalent Cu and the metal, by 0.3 to 0.5 eV for each Cu atom in our tests against measurement. So it makes the real CuCl, CuBr and CuI unstable, and halides with less Cu too stable.", "r²SCAN+rVV10 puts Cu's and Ag's filled d levels too high, so such a compound's gap is typically 0.6 to 1.1 eV too narrow, and can close."], "caution": "Some of these results are doubtful; see the notes after them.", "structure": {"cell": {"a": 29.19, "b": 3.965, "c": 14.277, "beta": 110.74}, "sites": [["Cu", "8f", 0.2314, 0.1709, 0.2889], ["C", "8f", 0.0467, 0.259, 0.6211], ["C", "8f", 0.0819, 0.0797, 0.7099], ["C", "8f", 0.101, 0.1863, 0.3598], ["C", "8f", 0.1293, 0.0313, 0.712], ["C", "8f", 0.1483, 0.2429, 0.3616], ["O", "8f", 0.0627, 0.4007, 0.5615], ["N", "8f", -0.0003, 0.2539, 0.6118], ["N", "8f", 0.0673, 0.0287, 0.2836], ["N", "8f", 0.1626, 0.134, 0.2873], ["H", "8f", 0.0117, 0.1336, 0.8376], ["H", "8f", 0.0249, 0.3705, 0.9495], ["H", "8f", 0.0903, 0.2693, 0.4217], ["H", "8f", 0.1403, 0.1238, 0.6518], ["H", "8f", 0.1751, 0.3772, 0.4227], ["I", "8f", 0.2204, 0.1664, 0.0998]], "relaxed_in": "r²SCAN+rVV10", "starting_structure": "a measured one from the Crystallography Open Database"}, "values": {"sites": {"Cu": {"Vzz_1e21_V_per_m2": -4.54, "asymmetry": 0.87, "Vzz_axis": "towards a neighbouring N", "isotope": "63Cu", "quadrupole_coupling_size_MHz": 24.2, "highest_NQR_line_MHz": 13.5}, "C1": {"Vzz_1e21_V_per_m2": 3.46, "asymmetry": 0.21}, "C2": {"Vzz_1e21_V_per_m2": 2.47, "asymmetry": 0.62}, "C3": {"Vzz_1e21_V_per_m2": 3.09, "asymmetry": 0.68}, "C4": {"Vzz_1e21_V_per_m2": 3.42, "asymmetry": 0.8}, "C5": {"Vzz_1e21_V_per_m2": 3.14, "asymmetry": 0.81}, "O": {"Vzz_1e21_V_per_m2": -14.1, "asymmetry": 0.44, "isotope": "17O", "quadrupole_coupling_size_MHz": 8.72, "highest_NQR_line_MHz": 2.53}, "N1": {"Vzz_1e21_V_per_m2": -5.56, "asymmetry": 0.37, "isotope": "14N", "quadrupole_coupling_size_MHz": 2.75, "highest_NQR_line_MHz": 2.31}, "N2": {"Vzz_1e21_V_per_m2": -9.9, "asymmetry": 0.42, "isotope": "14N", "quadrupole_coupling_size_MHz": 4.89, "highest_NQR_line_MHz": 4.18}, "N3": {"Vzz_1e21_V_per_m2": -7.7, "asymmetry": 0.46, "isotope": "14N", "quadrupole_coupling_size_MHz": 3.81, "highest_NQR_line_MHz": 3.29}, "H1": {"Vzz_1e21_V_per_m2": 3.31, "asymmetry": 0.15, "isotope": "2H", "quadrupole_coupling_size_MHz": 0.229, "highest_NQR_line_MHz": 0.18}, "H2": {"Vzz_1e21_V_per_m2": 2.89, "asymmetry": 0.18, "isotope": "2H", "quadrupole_coupling_size_MHz": 0.2, "highest_NQR_line_MHz": 0.159}, "H3": {"Vzz_1e21_V_per_m2": 2.68, "asymmetry": 0.07, "isotope": "2H", "quadrupole_coupling_size_MHz": 0.185, "highest_NQR_line_MHz": 0.142}, "H4": {"Vzz_1e21_V_per_m2": 2.75, "asymmetry": 0.05, "isotope": "2H", "quadrupole_coupling_size_MHz": 0.19, "highest_NQR_line_MHz": 0.145}, "H5": {"Vzz_1e21_V_per_m2": 2.74, "asymmetry": 0.07, "isotope": "2H", "quadrupole_coupling_size_MHz": 0.189, "highest_NQR_line_MHz": 0.145}, "I": {"Vzz_1e21_V_per_m2": -27.1, "asymmetry": 0.92, "isotope": "127I", "quadrupole_coupling_size_MHz": 451, "highest_NQR_line_MHz": 121}}}, "ground_state": {"method": "r²SCAN+rVV10", "program": "dft", "energy_above_hull_meV_per_atom": 188, "magnetic_order": "none"}, "notes_on_the_results": {"notes": ["By Löwdin's projections, Cu's d orbitals hold 9.83 electrons, and dxy + dx²−y² − (dxz + dyz)/2 − dz² is +0.02, with z along the axis of Vzz. These counts move charge from anions to cations, so they compare only between sites with like neighbours, and to about 0.03 electron. A positive imbalance makes Vzz more positive, but uneven p orbitals, which aren't counted, often outweigh it.", "Where the asymmetry is near 1, Vzz's sign and axis say little."]}, "run_times": {"this_property": ["r²SCAN+rVV10 single point with electric field gradients (64 atoms, 48 k-points): 39 s on 16 vCPUs (AMD EPYC).", "r²SCAN+rVV10 single point (64 atoms, 48 k-points): 53 s on 16 vCPUs (AMD EPYC).", "Together these used 25 vCPU-minutes."]}}